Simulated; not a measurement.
{"formula": "S4N2", "space_group": "P4_2nm", "property": "Bader charges", "method": {"name": "r²SCAN+rVV10, with Bader's analysis of the density", "program": "our DFT code", "known_error": "In our tests on over 100 crystals, our DFT code's and VASP's mean charges of an element differed by 0.01 e in the median, and by about 0.3 e at most, in perchlorates, where our DFT code's match a calculation with all the electrons."}, "notes": ["Sites are numbered by element in the order of the structure's list, and are given only where an element's atoms differ by 0.05 e or more.", "A Bader charge is not an oxidation state: in a salt it's usually smaller, and in an alloy it also counts how the atoms share the space.", "Our own script averages the atoms' charges, and gives any maximum of the density on a bond between two like atoms of a non-metal or metalloid to those atoms."], "caution": "The crystal's structure or ground state is in some doubt; see the notes after the results.", "structure": {"cell": {"a": 11.151, "c": 3.744}, "sites": [["N", "8d", 0.0713, 0.2449, 0], ["S", "4c", 0.1118, 0.1118, 0.0624], ["S", "4c", 0.3241, 0.3241, -0.0018], ["S", "8d", 0.1434, 0.6503, 0.3278]], "relaxed_in": "r²SCAN+rVV10", "starting_structure": "a measured one from the Crystallography Open Database"}, "values": {"mean_charges_e": {"N": -1.47, "S": 0.73}, "charges_of_unlike_sites_e": {"S1": 1.69, "S2": -0.03, "S3": 0.64}, "mean_basin_volumes_Å3": {"N": 14.6, "S": 21.8}}, "ground_state": {"method": "r²SCAN+rVV10", "program": "our DFT code", "energy_above_hull_meV_per_atom": 439, "magnetic_order": "none"}, "notes_on_the_results": {"notes": ["The remaining notes are on the crystal's structure and ground state.", "In our tests on crystals of molecules, so narrow a gap in r²SCAN+rVV10 was typically 25 to 40% narrower than HSE06's, which may itself be too narrow."]}, "run_times": {"this_property": ["Our DFT code, r²SCAN+rVV10 single point with Bader charges (24 atoms, 80 k-points): 28 s on 16 vCPUs (Intel Xeon)."]}}